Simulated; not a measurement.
{"property": "capture of carriers at a defect's level", "host": "α-quartz SiO₂", "formula": "SiO2", "space_group": "P3_221", "defect": "Mg on a site of Si next to N on a site of O", "symbol": "Mg_Si–N_O", "level": "(+1/0)", "method": "Every value is calculated by DFT, and not measured, in our plane-wave PAW DFT code. Each is under its method's name: the screened hybrid HSE06; DD-r²SCAN, which is r²SCAN with a share of 1/ε∞ = 0.417 of unscreened exact exchange; the middle-range hybrid HISS; or plain r²SCAN, whose gap is too narrow. The cell has 144 sites, on r²SCAN's lattice, with one mean-value k-point and smooth cutoffs centred on 510 eV (HSE06 and HISS) and 540 eV (DD-r²SCAN and r²SCAN). Each charge's start came from a search of many sites, shapes and spins in r²SCAN and HSE06, on an earlier build. HSE06 relaxed those starts. To find two states that a downhill path joins, one charge's structure is then given the other charge and relaxed. Each method relaxed both states at those spins, and followed each along the line through the minima, with closed shells kept unpolarised. Lower electronic states were searched for at both minima's structures, and not at the other points. The points take a looser SCF tolerance than the default, which moved a test's energy by under 0.2 meV. Where the carrier leaves its orbital on the defect, the difference of the two curves is extended as a straight line. Levels have Kumagai and Oba's correction (Phys. Rev. B 89, 195205), and count from that method's own band edges. The ions beyond the cell are added, as a second vibration that a point charge displaces, to the relaxation energies, Huang–Rhys factors, light, barriers and cross-sections. Cross-sections follow Alkauskas, Yan and Van de Walle (Phys. Rev. B 90, 075202), on each method's anharmonic curves. All take HSE06's electron–phonon coupling with the bands within 26 meV of the edge, uncorrected for the cell's charge, and a point charge's Sommerfeld factor at HSE06's harmonic mean mass. That analysis is by our own code. There is no spin–orbit coupling, dispersion term, vibrational entropy or narrowing of the gap by vibrations.", "lab_check": {"result": "This kind missed most of the marks that were set before it was compared with measurements. Only its levels passed. The figures are HSE06's, mostly for Si, Ge and GaN, and no gate oxide or silicon nitride was checked.", "levels": "Passed in HSE06 and DD-r²SCAN, and missed in the other two. 55 of 57 were found, and missed by 0.13 eV on average (10% of the gap), and by up to 0.67. DD-r²SCAN's missed by 0.13, HISS's by 0.18 and r²SCAN's by 0.28. Differences within a host missed by 0.14 eV, which is 90% of their mean size, though those over 0.2 eV had the right sign in 93% of pairs. The only three in oxides (Ga₂O₃ and ZnO) were all about 0.4 eV too shallow (34 to 71% of their depth). HSE06's gaps of GaN and AlN are 8% too narrow, and the other hybrids' 5 to 16% too wide. Oxides' gaps may be further off.", "relaxation_energies": "Missed. 20 were too large by 0.17 eV on average (53% of the measured mean), as an offset and not a factor, and the other hybrids' were larger still. In GaN about 0.07 eV of that comes from how the measured ones are defined. Changes within a host were good to 28%, and those over 0.1 eV had the right sign in 96% of pairs. Ten phonon energies were 37% too low, largely as they leave out the ions beyond the cell.", "light": "Missed. All 16 energies were too low, by 0.45 eV on average (17%; DD-r²SCAN's missed by 12% and HISS's by 11%) and by up to 1.3 in ZnO, though changes over 0.2 eV within a host all had the right sign. Ten widths in GaN were within 11% on average, but their order was unreliable.", "cross_sections": "Missed badly. 30 of 44 got a value. The 16 that release under three times their relaxation energy were off by a median factor of 10, and by up to 10⁵. The other 14 were off by a median factor of about 6,000, and by up to 10¹⁰ or more, nearly all too low, as were all 7 at attractive centres.", "barriers": "Missed. The cross-sections' own had a value for only 11, which missed by 0.02 eV on average, or as much as their size. Of the 16 classical barriers on the curves, 8 were under 0.1 eV, and the rest were 0.12 to 2.3 eV. So a high barrier or a small cross-section here doesn't show that the real capture is slow."}, "known_error": "A random sample, of 69 levels of 25 defects, was repeated in HSE06 in a cell about twice as large, at one k-point. In gaps over 2 eV the levels moved by 0.3% of the gap on average, the relaxation energies by 1.5% of their mean and the barriers by 5% of theirs. In narrower gaps those were 1.3%, 7% and 27%, the last mostly in a few cases. Cross-sections typically moved under twofold, but at worst by over 10⁵ (in Ge). By the later, fuller set of those repeats, about one in nine distances between the minima, and one in seven Huang–Rhys factors, moved by 10% or more. Searching 26 crossings in all coordinates changed their barriers by about 20% of their mean, and lowered 5 by over 0.1 eV. In a small cell, VASP's HSE06 repeated 172 sums of the two relaxation energies to 0.3% of their mean in the wider gaps, and to 0.5% in the narrower. In one more it ended in another electronic state, and was 55% higher. A barrier that rests on an extended curve is rough. Searching 61 defects again, with three times the random moves, found a lower state at 7 of their 183 stable charges (4%).", "definitions": "Q is the mass-weighted distance along the straight line from the higher charge's minimum (x = 0) to the lower's (x = 1). A charge's relaxation energy is its energy at the other's structure above its own minimum. Its phonon energy is from the cell's curvature along Q about that minimum, and its Huang–Rhys factor counts the phonons in its relaxation. A barrier on the curves is the least classical energy at which the two states meet, with the carrier at its band's edge. Tunnelling or a crossing off the line can make a real activation energy far lower, and a repulsive centre's field adds to it. Marcus's is (released − λ)²/4λ, for the mean relaxation energy λ, where the two are within twofold. A capture is inverted if it releases more than the final charge's relaxation energy. Light's energies are vertical ones, between the level and that band's edge. They're given where they lie in the gap and both charges keep the carrier on the defect, and don't show that it glows. A width is at half height, for a Gaussian. It takes one vibration along the line for all those in the cell, and so is narrower than they would give wherever soft and stiff ones both take part. A cross-section is for direct capture by many phonons alone, into one final structure, and is the coefficient over √(3kT/m), with the density-of-states mass. It leaves out capture through excited or hydrogen-like states, other vibrations, Auger capture and light, so a real one can be far larger. The carrier is taken to be in its band, though many oxides trap holes by themselves. A host's atom between the sites, with an empty site beside it, has sometimes just swung aside by about 1 Å, with its bonds whole. A small v is a vacancy.", "notes_with_values_in_HSE06_unless_they_name_another_method": ["Some of these results are doubtful; see the notes after them."], "band_gap_eV": {"HSE06": 7.82, "DD-r²SCAN": 10.58, "HISS": 8.97, "r²SCAN": 6.61}, "level_above_valence_band_eV": {"HSE06": 2.12, "DD-r²SCAN": 3.88, "HISS": 2.78, "r²SCAN": 1.31}, "distance_between_the_minima_u½Å": {"HSE06": 5.94, "DD-r²SCAN": 6.02, "HISS": 6.2, "r²SCAN": 5.88}, "longest_move_of_an_atom_Å": {"HSE06": 0.65, "DD-r²SCAN": 0.63, "HISS": 0.66, "r²SCAN": 0.65}, "part_of_each_relaxation_energy_from_ions_beyond_the_cell_eV": 0.33, "states": [{"charge": 1, "net_spin_μB": 2, "structure_in_HSE06": "One Mg lies between the sites, with 4 O at 1.87 to 2.45 Å. One N lies between the sites, with 1 O at 1.24 Å and 1 Si at 1.90 Å. A 2-fold site of O is empty, 2.26 Å from the Mg and 1.33 Å from the N. A 4-fold site of Si is empty, 1.89 Å from the Mg and 1.39 Å from the N. The two empty sites are 1.61 Å apart. Those two atoms are 2.92 Å apart.", "relaxation_energy_eV": {"HSE06": 1.73, "DD-r²SCAN": 2.31, "HISS": 2.16, "r²SCAN": 1.3}, "phonon_energy_meV": {"HSE06": 20, "DD-r²SCAN": 21, "HISS": 20, "r²SCAN": 19}, "Huang_Rhys_factor": {"HSE06": 73.0, "DD-r²SCAN": 98.0, "HISS": 93.0, "r²SCAN": 53.0}}, {"charge": 0, "net_spin_μB": 1, "structure_in_HSE06": "One Mg lies between the sites, with 3 O at 1.84 to 2.30 Å and 1 N at 2.10 Å. One N lies between the sites, with 1 O at 1.34 Å, 1 Si at 1.79 Å and 1 Mg at 2.10 Å. A 2-fold site of O is empty, 1.72 Å from the Mg and 1.08 Å from the N. A 4-fold site of Si is empty, 1.26 Å from the Mg and 1.27 Å from the N. The two empty sites are 1.61 Å apart. Those two atoms are 2.10 Å apart.", "relaxation_energy_eV": {"HSE06": 2.44, "DD-r²SCAN": 2.58, "HISS": 2.57, "r²SCAN": 2.33}, "phonon_energy_meV": {"HSE06": 33, "DD-r²SCAN": 33, "HISS": 33, "r²SCAN": 31}, "Huang_Rhys_factor": {"HSE06": 66.0, "DD-r²SCAN": 70.0, "HISS": 71.0, "r²SCAN": 66.0}}], "electron_capture": {"reaction": "Mg_Si–N_O(+1) + e⁻ → Mg_Si–N_O(0)", "centre": "attractive", "energy_released_eV": {"HSE06": 5.7, "DD-r²SCAN": 6.7, "HISS": 6.19, "r²SCAN": 5.3}, "barrier_rests_on_an_extended_curve_in": "r²SCAN", "barrier_on_the_curves_eV": {"HSE06": "not found, as the level stops moving", "DD-r²SCAN": "not found, as the level stops moving", "HISS": "not found, as the level stops moving", "r²SCAN": "over 2.5"}, "Marcus's_barrier_eV": {"HSE06": 1.56, "DD-r²SCAN": 1.85, "HISS": 1.55, "r²SCAN": 1.67}, "emitted_light_eV": {"HSE06": 3.26, "DD-r²SCAN": 4.12, "HISS": 3.62, "r²SCAN": 2.97}, "its_width_at_0_K_eV": {"HSE06": 0.59, "DD-r²SCAN": 0.59, "HISS": 0.59, "r²SCAN": 0.6}, "absorbed_light_that_frees_the_carrier_eV": {"HSE06": 7.44, "DD-r²SCAN": 9.0, "HISS": 8.35, "r²SCAN": 6.6}, "doubts_on_the_cross_section": "An attractive centre often captures much faster through its hydrogen-like states.", "direct_multiphonon_cross_section_at_300_K_cm²": {"r²SCAN": "under 1e-24"}, "in_HSE06": {"coupling_eV_per_u½Å": 0.019, "coupling_taken_at": "Mg_Si–N_O(0)", "Sommerfeld_factor_at_300_K": 25.0}}, "hole_capture": {"reaction": "Mg_Si–N_O(0) + h⁺ → Mg_Si–N_O(+1)", "centre": "neutral", "energy_released_eV": {"HSE06": 2.12, "DD-r²SCAN": 3.88, "HISS": 2.78, "r²SCAN": 1.31}, "barrier_rests_on_an_extended_curve_in": "DD-r²SCAN and HISS", "barrier_on_the_curves_eV": {"HSE06": 0.07, "HISS": 0.06, "r²SCAN": 0.0}, "Marcus's_barrier_eV": {"HSE06": 0.0, "DD-r²SCAN": 0.21, "HISS": 0.02, "r²SCAN": 0.04}, "emitted_light_eV": {"HSE06": 0.39, "DD-r²SCAN": 1.58, "HISS": 0.63}, "its_width_at_0_K_eV": {"DD-r²SCAN": 0.63}, "absorbed_light_that_frees_the_carrier_eV": {"HSE06": 4.56, "DD-r²SCAN": 6.46, "HISS": 5.35, "r²SCAN": 3.64}, "doubts_on_the_cross_section": "In HSE06 and HISS the curves cross close to the minimum at which the coupling was taken, where a coupling that is linear in the move vanishes, so the cross-section may be off tenfold or more, mostly by being too small.", "direct_multiphonon_cross_section_at_300_K_cm²": {"HSE06": 3.3e-17, "DD-r²SCAN": 2.1e-20, "HISS": 3.2e-17}, "its_range_among_the_hybrids_in_decades": 3.2, "in_HSE06": {"coupling_eV_per_u½Å": 0.014, "coupling_taken_at": "Mg_Si–N_O(0)", "Sommerfeld_factor_at_300_K": 1.0, "coefficient_at_300_K_cm³_per_s": 1.9e-10, "cross_section_cm²": {"150 K": 3.1e-17, "450 K": 3.8e-17}, "its_activation_energy_near_300_K_eV": 0.01}}, "agreement_between_methods": {"the_level_lies": {"in the gap's lower half": "HSE06, DD-r²SCAN, HISS and r²SCAN"}, "the_electron's_capture_is": {"inverted": "HSE06, DD-r²SCAN, HISS and r²SCAN"}, "the_hole's_capture_is": {"inverted": "HSE06, DD-r²SCAN, HISS and r²SCAN"}, "range_of_λ_among_the_hybrids_as_percent_of_its_mean": 15}, "atoms_in_HSE06": {"orbital_that_takes_the_carrier": "By Löwdin's projections at x = 0.5 and one k-point, which can make like atoms differ, it has 56% on N1 (mostly p) and 24% on O1 (mostly p), and 0% on the half of the atoms that is furthest from the defect.", "bonds_and_near_distances_that_change_most_Å_from_+1_to_0": ["O7–Mg1 2.558 → 3.407", "Mg1–N1 2.923 → 2.100", "O6–Mg1 2.454 → 2.947", "O5–Mg1 2.073 → 2.301", "Si1–N1 1.900 → 1.791", "O1–N1 1.237 → 1.337"], "columns": "atom | place at x = 0, in Å from the defect's middle | move to x = 1, in Å | moments at x = 0 and 1, in μB | Bader charges likewise", "nearest_atoms": ["Mg1 | 0.50 0.47 1.54 | -0.28 -0.30 -0.51 | 0.01 0.02 | 1.76 1.75", "N1 | -0.06 -0.39 -1.20 | -0.11 0.14 0.20 | 1.20 0.63 | -0.12 -0.69", "O1 | -0.08 -1.63 -1.20 | -0.05 0.12 -0.24 | 0.51 0.22 | -0.75 -0.95", "Si1 | -1.23 0.98 -1.78 | -0.01 -0.04 -0.02 | 0.09 0.05 | 3.31 3.29", "O2 | -0.92 -0.75 1.49 | -0.06 -0.36 0.11 | 0.02 0.01 | -1.65 -1.65", "O3 | -1.72 1.88 -0.56 | -0.08 0.00 -0.04 | 0.01 0.01 | -1.67 -1.68", "O4 | 1.85 -0.52 0.69 | 0.10 0.13 0.15 | 0.02 0.00 | -1.64 -1.66", "O5 | -0.55 1.89 2.63 | -0.01 -0.11 -0.15 | 0.00 0.00 | -1.70 -1.70", "O6 | 1.31 2.76 1.22 | 0.07 0.11 0.00 | 0.00 0.00 | -1.69 -1.69", "O7 | 2.52 0.14 3.07 | 0.22 -0.18 0.24 | 0.00 0.00 | -1.69 -1.68"]}, "curves_in_HSE06": {"columns": "x | Q in u½Å | the cell's energy in eV above its own minimum, of Mg_Si–N_O(+1) | of Mg_Si–N_O(0). Brackets mark a point that the curve leaves out, as one charge's electrons are changing their state there or before it, and a dash one that wasn't obtained.", "points": ["-1.01 | -6.01 | 2.685 | –", "-0.80 | -4.77 | 1.465 | –", "-0.57 | -3.37 | 0.645 | (3.717)", "-0.30 | -1.78 | 0.161 | 2.904", "0.00 | 0.00 | 0.000 | 2.110", "0.17 | 0.99 | 0.044 | 1.651", "0.33 | 1.98 | 0.172 | 1.193", "0.50 | 2.97 | 0.380 | 0.760", "0.67 | 3.96 | 0.668 | 0.384", "0.83 | 4.95 | 1.023 | 0.110", "1.00 | 5.94 | 1.402 | 0.000", "1.20 | 7.10 | 1.885 | 0.202", "1.33 | 7.88 | (2.364) | 0.639", "1.46 | 8.69 | – | 1.444", "1.59 | 9.45 | – | 2.654"]}, "host_crystal": {"primitive_cell_Å": ["4.9192 0.0000 0.0000", "-2.4596 4.2602 0.0000", "0.0000 0.0000 5.4160"], "supercell_matrix": [[-2, 1, 0], [-2, -3, 0], [2, 1, 2]], "nearest_image_Å": 13, "means_over_directions_in_r²SCAN": {"optical_permittivity": 2.4, "static_permittivity": 4.5, "mean_longitudinal_optical_phonon_meV": 124}, "masses_of_one_band_and_valley_in_HSE06": {"electron": {"density_of_states": 0.49, "harmonic_mean": 0.49}, "hole": {"density_of_states": 4.2, "harmonic_mean": 3.0}}}, "notes_on_the_results": {"notes_with_values_in_HSE06_unless_they_name_another_method": ["This Mg_Si–N_O(+1) lies 0.25 eV above the lowest that was found at that charge, and so is metastable. The level between the two charges' lowest states is at 2.37 eV from the valence band's edge.", "In Mg_Si–N_O(+1), Mg has left its site.", "In Mg_Si–N_O(+1), N has left its site.", "In Mg_Si–N_O(0), Mg has left its site.", "In Mg_Si–N_O(0), N has left its site.", "In HSE06, DD-r²SCAN and HISS the level stops moving along the line before it reaches the conduction band. An excited state, which an extended curve may follow, or other motions could still take it there, so this doesn't show that electrons are captured slowly.", "In HSE06 the carrier moves to other atoms on the way to the valence band, and the curves follow it. Its first orbital might give a lower barrier.", "In HSE06, DD-r²SCAN, HISS and r²SCAN an atom moves by over 0.6 Å, so one straight vibration describes the change only roughly.", "In HISS the carrier changes its orbital on the defect between the minima. The curves keep to one orbital, so barriers beyond that change are less sure.", "A level that involves a strongly relaxed state can depend on the cell. "]}, "run_times": ["HSE06 relaxation and search for lower electronic states in our DFT code, 4 runs (144 atoms): 25 to 34 s each on one H100.", "HSE06 in our DFT code: both charges' relaxations, the points of both curves, and the searches for lower electronic states (144 atoms): 197 s on one H100.", "HSE06 relaxation of the perfect supercell, and band edges in the primitive cell, in our DFT code (144 atoms): 15 s on one H200.", "HSE06 electron–phonon couplings with the band edges in our DFT code (144 atoms): 133 s on one H100.", "DD-r²SCAN in our DFT code: both charges' relaxations, the points of both curves, and the searches for lower electronic states (144 atoms): 295 s on one H100.", "DD-r²SCAN relaxation of the perfect supercell, and band edges in the primitive cell, in our DFT code (144 atoms): 14 s on one H200.", "HISS in our DFT code: both charges' relaxations, the points of both curves, and the searches for lower electronic states (144 atoms): 223 s on one H100.", "HISS relaxation of the perfect supercell, and band edges in the primitive cell, in our DFT code (144 atoms): 24 s on one H200.", "r²SCAN in our DFT code: both charges' relaxations, the points of both curves, and the searches for lower electronic states (144 atoms): 864 s on 32 vCPUs (AMD EPYC 9755).", "r²SCAN relaxation of the perfect supercell, and band edges in the primitive cell, in our DFT code (144 atoms): 10 s on 32 vCPUs (AMD EPYC)."]}